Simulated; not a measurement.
{"material": "amorphous Ga₀.₆Dy₀.₄O₁.₅ on GaN", "family": "amorphous insulators on GaN and silicon carbide", "design": {"channel": "GaN", "host": "Ga", "guest": "Dy", "share": 0.4, "nitrogen": 0}, "what": "one periodic stack of amorphous Ga₀.₆Dy₀.₄O₁.₅ and GaN(0001), with two interfaces", "formula": "Dy19Ga149H18N120O81", "method": "Quenched from the melt with the learned potential PET-MAD, and partly relaxed in r²SCAN (our DFT code) with the channel's inner planes held. The barriers use this stack's line-up, HSE06 edges for the channel, and dielectric-dependent PBE0 edges for the vibrating glass. The channel is two mirrored halves, whose backs are capped with hydrogen and face each other across a gap.", "check_against_measurements": {"summary": "Barriers for holes were compared with 18 photoemission values from three groups, mostly of simple oxides on GaN. A change of insulator within one group's values was 0.63 eV off, against 1.03 eV for predicting no change, but among the metal oxides alone it was hardly better than predicting no change. Barriers for electrons failed the same check (1.6 eV off, no better than no change), and oxynitrides, the interface's own dipole and the other properties are unchecked.", "properties": {"barrier for holes": {"bar": "missed, with an error in a change of 0.63 eV, where 0.5 was allowed and predicting no change gives 1.03", "least_change_taken_as_resolved": "0.65 eV"}}, "failed": {"barrier for electrons": "an error in a change of 1.63 eV, against a bar of 0.50 and 1.60 for predicting no change"}}, "known_limit": "Against 12 measured cases on GaN and SiC, ten of this method's conduction edges were within about 0.8 eV, as often high as low. MgO's was about 3 eV too low, and that of an oxide of Al and Ti 1.5 eV too high. So a change in the barrier for electrons between insulators was no better than predicting none. Where our DFT code holds a lanthanide's 4f shell in the core, it uses pslibrary's PAW files with an added f projector. That projector was set by agreement with VASP, so a repeat in VASP isn't wholly independent.", "caveats": ["The learned potential treated Dy as Y. DFT has Dy with its 4f shell in the core, so the edges leave out any 4f levels.", "By our own rule, a cell is partly crystallised if its cations' strongest Bragg peak is over half a perfect crystal's. Glassy ones have 0.15 to 0.4 of it, and some lie between.", "The hybrid's gaps of these glasses can miss those of real films by about 2 eV either way. Silica's is 9.9 eV against a measured 8.9 (Afanas'ev and Stesmans, 2000), and MgO's barriers on GaN are 2.3 eV for holes and 0.1 for electrons, against a measured 1.2 and 2.8 (Supardan and colleagues, 2019)."], "against_photoemission": "This very pair wasn't compared. In the check's Ga₂O₃ on GaN, the insulator's conduction edge over the channel's valence edge is 0.38 eV below one group's measured value, and the barrier for holes is within 0.1 eV of one group's measured value. This design may miss by another amount.", "quench_ps": 13.8, "partly_crystallised": false, "strongest_bragg_peak_of_the_cations": 0.259, "barriers_ev": {"electrons": 0.024, "holes": 2.034}, "r2scan_gap_at_one_k_point_ev": 2.249, "largest_force_left_ev_angstrom": 0.115, "structure_from_learned_potential": {"lattice_angstrom": [[9.567, 5.524, 0.0], [-9.567, 5.524, 0.0], [0.0, 0.0, 47.199]], "sites_fractional": [["Ga", 0.9944, 0.493, 0.5919], ["Ga", 0.1612, 0.8316, 0.5945], ["Ga", 0.9937, 0.9941, 0.5948], ["Ga", 0.1632, 0.3293, 0.5946], ["Ga", 0.3245, 0.6633, 0.5943], ["Ga", 0.3313, 0.1663, 0.5952], ["Ga", 0.4976, 0.4981, 0.5953], ["Ga", 0.6623, 0.8267, 0.5942], ["Ga", 0.4975, 0.9957, 0.5961], ["Ga", 0.6619, 0.3271, 0.594], ["Ga", 0.8297, 0.6587, 0.5971], ["Ga", 0.8309, 0.1623, 0.5924], ["N", 0.1594, 0.6637, 0.5803], ["N", 0.3307, 0.9977, 0.5821], ["N", 0.1616, 0.1617, 0.5814], ["N", 0.3283, 0.4979, 0.5811], ["N", 0.4947, 0.828, 0.5813], ["N", 0.498, 0.3315, 0.5808], ["N", 0.6667, 0.6625, 0.5815], ["N", 0.8284, 0.995, 0.5804], ["N", 0.6632, 0.1613, 0.5806], ["N", 0.8285, 0.4946, 0.5807], ["N", 0.9934, 0.8277, 0.5813], ["N", 0.9977, 0.3285, 0.5801], ["Ga", 0.1663, 0.6669, 0.5392], ["Ga", 0.3333, 0.9999, 0.5402], ["Ga", 0.166, 0.1658, 0.5399], ["Ga", 0.333, 0.5, 0.5398], ["Ga", 0.4995, 0.833, 0.5399], ["Ga", 0.4997, 0.3334, 0.5397], ["Ga", 0.6672, 0.666, 0.5401], ["Ga", 0.8329, 0.999, 0.5393], ["Ga", 0.6658, 0.1658, 0.5395], ["Ga", 0.8323, 0.4999, 0.5395], ["Ga", 0.9986, 0.8321, 0.54], ["Ga", 0.0002, 0.3327, 0.5389], ["N", 0.0, 0.5, 0.5259], ["N", 0.1667, 0.8333, 0.5259], ["N", 0.0, 0.0, 0.5259], ["N", 0.1667, 0.3333, 0.5259], ["N", 0.3333, 0.6667, 0.5259], ["N", 0.3333, 0.1667, 0.5259], ["N", 0.5, 0.5, 0.5259], ["N", 0.6667, 0.8333, 0.5259], ["N", 0.5, 0.0, 0.5259], ["N", 0.6667, 0.3333, 0.5259], ["N", 0.8333, 0.6667, 0.5259], ["N", 0.8333, 0.1667, 0.5259], ["Ga", 0.0, 0.5, 0.4844], ["Ga", 0.1667, 0.8333, 0.4844], ["Ga", 0.0, 0.0, 0.4844], ["Ga", 0.1667, 0.3333, 0.4844], ["Ga", 0.3333, 0.6667, 0.4844], ["Ga", 0.3333, 0.1667, 0.4844], ["Ga", 0.5, 0.5, 0.4844], ["Ga", 0.6667, 0.8333, 0.4844], ["Ga", 0.5, 0.0, 0.4844], ["Ga", 0.6667, 0.3333, 0.4844], ["Ga", 0.8333, 0.6667, 0.4844], ["Ga", 0.8333, 0.1667, 0.4844], ["N", 0.1667, 0.6667, 0.4708], ["N", 0.3333, 1.0, 0.4708], ["N", 0.1667, 0.1667, 0.4708], ["N", 0.3333, 0.5, 0.4708], ["N", 0.5, 0.8333, 0.4708], ["N", 0.5, 0.3333, 0.4708], ["N", 0.6667, 0.6667, 0.4708], ["N", 0.8333, 1.0, 0.4708], ["N", 0.6667, 0.1667, 0.4708], ["N", 0.8333, 0.5, 0.4708], ["N", 0.0, 0.8333, 0.4708], ["N", 1.0, 0.3333, 0.4708], ["Ga", 0.1667, 0.6667, 0.4294], ["Ga", 0.3333, 1.0, 0.4294], ["Ga", 0.1667, 0.1667, 0.4294], ["Ga", 0.3333, 0.5, 0.4294], ["Ga", 0.5, 0.8333, 0.4294], ["Ga", 0.5, 0.3333, 0.4294], ["Ga", 0.6667, 0.6667, 0.4294], ["Ga", 0.8333, 1.0, 0.4294], ["Ga", 0.6667, 0.1667, 0.4294], ["Ga", 0.8333, 0.5, 0.4294], ["Ga", 0.0, 0.8333, 0.4294], ["Ga", 1.0, 0.3333, 0.4294], ["N", 0.0, 0.5, 0.4158], ["N", 0.1667, 0.8333, 0.4158], ["N", 0.0, 0.0, 0.4158], ["N", 0.1667, 0.3333, 0.4158], ["N", 0.3333, 0.6667, 0.4158], ["N", 0.3333, 0.1667, 0.4158], ["N", 0.5, 0.5, 0.4158], ["N", 0.6667, 0.8333, 0.4158], ["N", 0.5, 0.0, 0.4158], ["N", 0.6667, 0.3333, 0.4158], ["N", 0.8333, 0.6667, 0.4158], ["N", 0.8333, 0.1667, 0.4158], ["Ga", 0.0, 0.5, 0.3744], ["Ga", 0.1667, 0.8333, 0.3744], ["Ga", 0.0, 0.0, 0.3744], ["Ga", 0.1667, 0.3333, 0.3744], ["Ga", 0.3333, 0.6667, 0.3744], ["Ga", 0.3333, 0.1667, 0.3744], ["Ga", 0.5, 0.5, 0.3744], ["Ga", 0.6667, 0.8333, 0.3744], ["Ga", 0.5, 0.0, 0.3744], ["Ga", 0.6667, 0.3333, 0.3744], ["Ga", 0.8333, 0.6667, 0.3744], ["Ga", 0.8333, 0.1667, 0.3744], ["N", 0.1667, 0.6667, 0.3608], ["N", 0.3333, 1.0, 0.3608], ["N", 0.1667, 0.1667, 0.3608], ["N", 0.3333, 0.5, 0.3608], ["N", 0.5, 0.8333, 0.3608], ["N", 0.5, 0.3333, 0.3608], ["N", 0.6667, 0.6667, 0.3608], ["N", 0.8333, 1.0, 0.3608], ["N", 0.6667, 0.1667, 0.3608], ["N", 0.8333, 0.5, 0.3608], ["N", 0.0, 0.8333, 0.3608], ["N", 1.0, 0.3333, 0.3608], ["H", 0.3333, 1.0, 0.3392], ["H", 0.1667, 0.1667, 0.3392], ["H", 0.3333, 0.5, 0.3392], ["H", 0.5, 0.8333, 0.3392], ["H", 0.6667, 0.6667, 0.3392], ["H", 0.6667, 0.1667, 0.3392], ["H", 0.8333, 0.5, 0.3392], ["H", 0.0, 0.8333, 0.3392], ["H", 1.0, 0.3333, 0.3392], ["Ga", 0.9969, 0.5, 0.0008], ["Ga", 0.1716, 0.8419, 0.9998], ["Ga", 0.0027, 0.0006, 0.9972], ["Ga", 0.1683, 0.3361, 0.0002], ["Ga", 0.333, 0.666, 0.0006], ["Ga", 0.3382, 0.1733, 0.9989], ["Ga", 0.5058, 0.5133, 0.0], ["Ga", 0.6725, 0.837, 0.0007], ["Ga", 0.5043, 0.9997, 0.9973], ["Ga", 0.666, 0.3337, 0.0003], ["Ga", 0.8344, 0.6673, 0.0004], ["Ga", 0.8363, 0.1686, 0.9995], ["N", 0.165, 0.6694, 0.0131], ["N", 0.3415, 0.0066, 0.0125], ["N", 0.1666, 0.1667, 0.0125], ["N", 0.3326, 0.5009, 0.0144], ["N", 0.5026, 0.8345, 0.0131], ["N", 0.5025, 0.3409, 0.013], ["N", 0.673, 0.6728, 0.0148], ["N", 0.84, 0.0053, 0.013], ["N", 0.6683, 0.1663, 0.013], ["N", 0.8323, 0.5006, 0.0139], ["N", 0.002, 0.8359, 0.0131], ["N", 0.0008, 0.3351, 0.0136], ["Ga", 0.1665, 0.6673, 0.0547], ["Ga", 0.3353, 0.0013, 0.0543], ["Ga", 0.1662, 0.166, 0.0542], ["Ga", 0.3333, 0.5, 0.0552], ["Ga", 0.5006, 0.834, 0.0546], ["Ga", 0.5001, 0.3344, 0.0545], ["Ga", 0.6674, 0.6673, 0.0554], ["Ga", 0.8351, 0.001, 0.0545], ["Ga", 0.6666, 0.166, 0.0545], ["Ga", 0.833, 0.5002, 0.0551], ["Ga", 0.0003, 0.8341, 0.0545], ["Ga", 0.0001, 0.3333, 0.0549], ["N", 0.0, 0.5, 0.0686], ["N", 0.1667, 0.8333, 0.0686], ["N", 0.0, 0.0, 0.0686], ["N", 0.1667, 0.3333, 0.0686], ["N", 0.3333, 0.6667, 0.0686], ["N", 0.3333, 0.1667, 0.0686], ["N", 0.5, 0.5, 0.0686], ["N", 0.6667, 0.8333, 0.0686], ["N", 0.5, 0.0, 0.0686], ["N", 0.6667, 0.3333, 0.0686], ["N", 0.8333, 0.6667, 0.0686], ["N", 0.8333, 0.1667, 0.0686], ["Ga", 0.0, 0.5, 0.1101], ["Ga", 0.1667, 0.8333, 0.1101], ["Ga", 0.0, 0.0, 0.1101], ["Ga", 0.1667, 0.3333, 0.1101], ["Ga", 0.3333, 0.6667, 0.1101], ["Ga", 0.3333, 0.1667, 0.1101], ["Ga", 0.5, 0.5, 0.1101], ["Ga", 0.6667, 0.8333, 0.1101], ["Ga", 0.5, 0.0, 0.1101], ["Ga", 0.6667, 0.3333, 0.1101], ["Ga", 0.8333, 0.6667, 0.1101], ["Ga", 0.8333, 0.1667, 0.1101], ["N", 0.1667, 0.6667, 0.1236], ["N", 0.3333, 1.0, 0.1236], ["N", 0.1667, 0.1667, 0.1236], ["N", 0.3333, 0.5, 0.1236], ["N", 0.5, 0.8333, 0.1236], ["N", 0.5, 0.3333, 0.1236], ["N", 0.6667, 0.6667, 0.1236], ["N", 0.8333, 1.0, 0.1236], ["N", 0.6667, 0.1667, 0.1236], ["N", 0.8333, 0.5, 0.1236], ["N", 0.0, 0.8333, 0.1236], ["N", 1.0, 0.3333, 0.1236], ["Ga", 0.1667, 0.6667, 0.1651], ["Ga", 0.3333, 1.0, 0.1651], ["Ga", 0.1667, 0.1667, 0.1651], ["Ga", 0.3333, 0.5, 0.1651], ["Ga", 0.5, 0.8333, 0.1651], ["Ga", 0.5, 0.3333, 0.1651], ["Ga", 0.6667, 0.6667, 0.1651], ["Ga", 0.8333, 1.0, 0.1651], ["Ga", 0.6667, 0.1667, 0.1651], ["Ga", 0.8333, 0.5, 0.1651], ["Ga", 0.0, 0.8333, 0.1651], ["Ga", 1.0, 0.3333, 0.1651], ["N", 0.0, 0.5, 0.1786], ["N", 0.1667, 0.8333, 0.1786], ["N", 0.0, 0.0, 0.1786], ["N", 0.1667, 0.3333, 0.1786], ["N", 0.3333, 0.6667, 0.1786], ["N", 0.3333, 0.1667, 0.1786], ["N", 0.5, 0.5, 0.1786], ["N", 0.6667, 0.8333, 0.1786], ["N", 0.5, 0.0, 0.1786], ["N", 0.6667, 0.3333, 0.1786], ["N", 0.8333, 0.6667, 0.1786], ["N", 0.8333, 0.1667, 0.1786], ["Ga", 0.0, 0.5, 0.2201], ["Ga", 0.1667, 0.8333, 0.2201], ["Ga", 0.0, 0.0, 0.2201], ["Ga", 0.1667, 0.3333, 0.2201], ["Ga", 0.3333, 0.6667, 0.2201], ["Ga", 0.3333, 0.1667, 0.2201], ["Ga", 0.5, 0.5, 0.2201], ["Ga", 0.6667, 0.8333, 0.2201], ["Ga", 0.5, 0.0, 0.2201], ["Ga", 0.6667, 0.3333, 0.2201], ["Ga", 0.8333, 0.6667, 0.2201], ["Ga", 0.8333, 0.1667, 0.2201], ["N", 0.1667, 0.6667, 0.2337], ["N", 0.3333, 1.0, 0.2337], ["N", 0.1667, 0.1667, 0.2337], ["N", 0.3333, 0.5, 0.2337], ["N", 0.5, 0.8333, 0.2337], ["N", 0.5, 0.3333, 0.2337], ["N", 0.6667, 0.6667, 0.2337], ["N", 0.8333, 1.0, 0.2337], ["N", 0.6667, 0.1667, 0.2337], ["N", 0.8333, 0.5, 0.2337], ["N", 0.0, 0.8333, 0.2337], ["N", 1.0, 0.3333, 0.2337], ["H", 0.3333, 1.0, 0.2553], ["H", 0.1667, 0.1667, 0.2553], ["H", 0.3333, 0.5, 0.2553], ["H", 0.5, 0.8333, 0.2553], ["H", 0.6667, 0.6667, 0.2553], ["H", 0.6667, 0.1667, 0.2553], ["H", 0.8333, 0.5, 0.2553], ["H", 0.0, 0.8333, 0.2553], ["H", 1.0, 0.3333, 0.2553], ["Ga", 0.9134, 0.7532, 0.8109], ["O", 0.1376, 0.0722, 0.7462], ["O", 0.0691, 0.3199, 0.6884], ["Dy", 0.7939, 0.4932, 0.9296], ["O", 0.8289, 0.3134, 0.675], ["O", 0.6754, 0.0074, 0.6743], ["O", 0.78, 0.5339, 0.8733], ["O", 0.5137, 0.0029, 0.6347], ["O", 0.9527, 0.0874, 0.7938], ["Ga", 0.3336, 0.4006, 0.6523], ["O", 0.8836, 0.8597, 0.8374], ["O", 0.6518, 0.5947, 0.7422], ["Ga", 0.2994, 0.7483, 0.7368], ["Ga", 0.0954, 0.1876, 0.769], ["Ga", 0.5265, 0.6543, 0.7331], ["Ga", 0.1495, 0.9345, 0.7649], ["O", 0.6056, 0.6429, 0.8591], ["O", 0.0102, 0.6249, 0.6788], ["O", 0.5881, 0.7604, 0.7013], ["Dy", 0.3486, 0.2581, 0.8148], ["Dy", 0.8815, 0.2944, 0.7258], ["Ga", 0.8241, 0.7642, 0.7444], ["Ga", 0.8154, 0.991, 0.6496], ["O", 0.1582, 0.1321, 0.8404], ["O", 0.7496, 0.7629, 0.9087], ["O", 0.6709, 0.3222, 0.9616], ["Ga", 0.991, 0.3258, 0.653], ["O", 0.8088, 0.2382, 0.7709], ["O", 0.1356, 0.8158, 0.6337], ["O", 0.9121, 0.4075, 0.8269], ["O", 0.5711, 0.4251, 0.9129], ["O", 0.7583, 0.578, 0.8102], ["O", 0.3893, 0.8599, 0.7061], ["Dy", 0.1999, 0.0252, 0.9314], ["O", 0.9969, 0.9745, 0.9571], ["O", 0.1558, 0.335, 0.6343], ["O", 0.9194, 0.0939, 0.8669], ["Ga", 0.0094, 0.3427, 0.9449], ["O", 0.0437, 0.4069, 0.9078], ["Dy", 0.9845, 0.8281, 0.6648], ["O", 0.2835, 0.0512, 0.7922], ["O", 0.7307, 0.2661, 0.9096], ["O", 0.1788, 0.0057, 0.6823], ["O", 0.3845, 0.048, 0.9011], ["O", 0.8468, 0.1888, 0.9588], ["O", 0.2312, 0.8257, 0.7617], ["O", 0.5138, 0.1565, 0.6818], ["Dy", 0.73, 0.0228, 0.778], ["O", 0.1804, 0.5613, 0.7912], ["Ga", 0.5109, 0.0475, 0.7129], ["Dy", 0.5287, 0.3755, 0.716], ["O", 0.8923, 0.9853, 0.6868], ["Dy", 0.9778, 0.747, 0.8733], ["O", 0.9967, 0.4807, 0.6325], ["Ga", 0.6769, 0.1719, 0.945], ["O", 0.695, 0.9656, 0.8257], ["O", 0.8579, 0.4715, 0.7411], ["O", 0.4889, 0.5142, 0.633], ["Ga", 0.5974, 0.588, 0.8969], ["O", 0.1795, 0.5536, 0.7316], ["O", 0.6635, 0.8353, 0.6333], ["O", 0.2506, 0.3445, 0.7845], ["Ga", 0.831, 0.8192, 0.9455], ["Ga", 0.8022, 0.4662, 0.6555], ["O", 0.3342, 0.2026, 0.6329], ["O", 0.9904, 0.6639, 0.9121], ["Dy", 0.2419, 0.5295, 0.8827], ["O", 0.3327, 0.1926, 0.9603], ["O", 0.8254, 0.6612, 0.9609], ["Ga", 0.7272, 0.9438, 0.7085], ["Dy", 0.1057, 0.1372, 0.7032], ["Ga", 0.9709, 0.0534, 0.8305], ["Dy", 0.5084, 0.7714, 0.9366], ["Ga", 0.3448, 0.1322, 0.6664], ["O", 0.7169, 0.4797, 0.69], ["O", 0.5035, 0.5586, 0.9631], ["O", 0.045, 0.2489, 0.7384], ["O", 0.577, 0.907, 0.8944], ["O", 0.4748, 0.1596, 0.7373], ["O", 0.5396, 0.0012, 0.9579], ["Ga", 0.1296, 0.6572, 0.6472], ["Ga", 0.1015, 0.4763, 0.8251], ["O", 0.299, 0.6885, 0.633], ["O", 0.5184, 0.0047, 0.7924], ["O", 0.6629, 0.1947, 0.8524], ["O", 0.1623, 0.346, 0.9606], ["O", 0.6983, 0.8522, 0.9618], ["Ga", 0.1067, 0.1264, 0.8788], ["Ga", 0.8867, 0.5819, 0.7103], ["O", 0.3395, 0.5505, 0.6749], ["O", 0.4048, 0.9256, 0.8474], ["O", 0.4242, 0.7019, 0.7579], ["O", 0.8507, 0.1641, 0.6327], ["Dy", 0.4839, 0.7867, 0.6618], ["O", 0.0599, 0.9518, 0.8926], ["Ga", 0.2684, 0.5064, 0.7652], ["O", 0.429, 0.5745, 0.9076], ["Dy", 0.2639, 0.7905, 0.8126], ["O", 0.0662, 0.7609, 0.8275], ["O", 0.3432, 0.2941, 0.6854], ["O", 0.498, 0.3533, 0.8482], ["Dy", 0.5454, 0.2487, 0.8843], ["O", 0.9836, 0.4877, 0.9606], ["O", 0.6774, 0.3148, 0.633], ["Dy", 0.7158, 0.8738, 0.8671], ["Ga", 0.6563, 0.1564, 0.6551], ["Ga", 0.4639, 0.1215, 0.7757], ["O", 0.2255, 0.6375, 0.8455], ["O", 0.1862, 0.8644, 0.9608], ["Dy", 0.1527, 0.6811, 0.9398], ["O", 0.3254, 0.6801, 0.9622], ["O", 0.7689, 0.8956, 0.7454], ["O", 0.2951, 0.7369, 0.9037], ["O", 0.1062, 0.3594, 0.8522], ["Dy", 0.7878, 0.4033, 0.7896], ["Ga", 0.6625, 0.5219, 0.8442], ["Dy", 0.3643, 0.3821, 0.9385], ["O", 0.9574, 0.8106, 0.7738], ["Dy", 0.8841, 0.2886, 0.8696], ["O", 0.3684, 0.4646, 0.7311], ["Ga", 0.4113, 0.9073, 0.887], ["Ga", 0.5776, 0.0372, 0.8315], ["O", 0.8381, 0.632, 0.6361], ["Ga", 0.2326, 0.4665, 0.7049], ["O", 0.9244, 0.7627, 0.7138], ["O", 0.5527, 0.2954, 0.7914], ["O", 0.232, 0.2377, 0.9043], ["O", 0.6801, 0.0691, 0.7276], ["O", 0.9601, 0.9681, 0.6334]]}, "structure_after_r2scan": {"lattice_angstrom": [[9.567, 5.524, 0.0], [-9.567, 5.524, 0.0], [0.0, 0.0, 47.199]], "sites_fractional": [["Ga", 0.9948, 0.4939, 0.592], ["Ga", 0.1619, 0.8327, 0.5946], ["Ga", 0.9942, 0.9948, 0.5949], ["Ga", 0.164, 0.3301, 0.5949], ["Ga", 0.3251, 0.6643, 0.5945], ["Ga", 0.3316, 0.1664, 0.595], ["Ga", 0.4971, 0.499, 0.5958], ["Ga", 0.6628, 0.8276, 0.5946], ["Ga", 0.4977, 0.9964, 0.5961], ["Ga", 0.6617, 0.3276, 0.5938], ["Ga", 0.8303, 0.6593, 0.5971], ["Ga", 0.8315, 0.1632, 0.5925], ["N", 0.1598, 0.6644, 0.5805], ["N", 0.3312, 0.9981, 0.582], ["N", 0.1617, 0.1627, 0.5815], ["N", 0.3284, 0.4985, 0.5813], ["N", 0.4953, 0.8287, 0.5815], ["N", 0.4983, 0.333, 0.581], ["N", 0.6667, 0.6631, 0.5819], ["N", 0.8289, 0.9958, 0.5805], ["N", 0.6638, 0.162, 0.5807], ["N", 0.8289, 0.4951, 0.5808], ["N", 0.9939, 0.8284, 0.5814], ["N", 0.9984, 0.3296, 0.5803], ["Ga", 0.1663, 0.667, 0.5392], ["Ga", 0.3334, 0.0001, 0.5401], ["Ga", 0.1659, 0.1661, 0.5399], ["Ga", 0.333, 0.5, 0.5399], ["Ga", 0.4996, 0.8331, 0.54], ["Ga", 0.4998, 0.3338, 0.5398], ["Ga", 0.6671, 0.666, 0.5403], ["Ga", 0.8329, 0.999, 0.5394], ["Ga", 0.6658, 0.1659, 0.5394], ["Ga", 0.8324, 0.5001, 0.5395], ["Ga", 0.9987, 0.8323, 0.54], ["Ga", 0.0005, 0.3328, 0.539], ["N", 0.0, 0.5, 0.5259], ["N", 0.1667, 0.8333, 0.5259], ["N", 0.0, 0.0, 0.5259], ["N", 0.1667, 0.3333, 0.5259], ["N", 0.3333, 0.6667, 0.5259], ["N", 0.3333, 0.1667, 0.5259], ["N", 0.5, 0.5, 0.5259], ["N", 0.6667, 0.8333, 0.5259], ["N", 0.5, 0.0, 0.5259], ["N", 0.6667, 0.3333, 0.5259], ["N", 0.8333, 0.6667, 0.5259], ["N", 0.8333, 0.1667, 0.5259], ["Ga", 0.0, 0.5, 0.4844], ["Ga", 0.1667, 0.8333, 0.4844], ["Ga", 0.0, 0.0, 0.4844], ["Ga", 0.1667, 0.3333, 0.4844], ["Ga", 0.3333, 0.6667, 0.4844], ["Ga", 0.3333, 0.1667, 0.4844], ["Ga", 0.5, 0.5, 0.4844], ["Ga", 0.6667, 0.8333, 0.4844], ["Ga", 0.5, 0.0, 0.4844], ["Ga", 0.6667, 0.3333, 0.4844], ["Ga", 0.8333, 0.6667, 0.4844], ["Ga", 0.8333, 0.1667, 0.4844], ["N", 0.1667, 0.6667, 0.4708], ["N", 0.3333, 1.0, 0.4708], ["N", 0.1667, 0.1667, 0.4708], ["N", 0.3333, 0.5, 0.4708], ["N", 0.5, 0.8333, 0.4708], ["N", 0.5, 0.3333, 0.4708], ["N", 0.6667, 0.6667, 0.4708], ["N", 0.8333, 1.0, 0.4708], ["N", 0.6667, 0.1667, 0.4708], ["N", 0.8333, 0.5, 0.4708], ["N", 0.0, 0.8333, 0.4708], ["N", 1.0, 0.3333, 0.4708], ["Ga", 0.1667, 0.6667, 0.4294], ["Ga", 0.3333, 1.0, 0.4294], ["Ga", 0.1667, 0.1667, 0.4294], ["Ga", 0.3333, 0.5, 0.4294], ["Ga", 0.5, 0.8333, 0.4294], ["Ga", 0.5, 0.3333, 0.4294], ["Ga", 0.6667, 0.6667, 0.4294], ["Ga", 0.8333, 1.0, 0.4294], ["Ga", 0.6667, 0.1667, 0.4294], ["Ga", 0.8333, 0.5, 0.4294], ["Ga", 0.0, 0.8333, 0.4294], ["Ga", 1.0, 0.3333, 0.4294], ["N", 0.0, 0.5, 0.4158], ["N", 0.1667, 0.8333, 0.4158], ["N", 0.0, 0.0, 0.4158], ["N", 0.1667, 0.3333, 0.4158], ["N", 0.3333, 0.6667, 0.4158], ["N", 0.3333, 0.1667, 0.4158], ["N", 0.5, 0.5, 0.4158], ["N", 0.6667, 0.8333, 0.4158], ["N", 0.5, 0.0, 0.4158], ["N", 0.6667, 0.3333, 0.4158], ["N", 0.8333, 0.6667, 0.4158], ["N", 0.8333, 0.1667, 0.4158], ["Ga", 0.0, 0.5, 0.3744], ["Ga", 0.1667, 0.8333, 0.3744], ["Ga", 0.0, 0.0, 0.3744], ["Ga", 0.1667, 0.3333, 0.3744], ["Ga", 0.3333, 0.6667, 0.3744], ["Ga", 0.3333, 0.1667, 0.3744], ["Ga", 0.5, 0.5, 0.3744], ["Ga", 0.6667, 0.8333, 0.3744], ["Ga", 0.5, 0.0, 0.3744], ["Ga", 0.6667, 0.3333, 0.3744], ["Ga", 0.8333, 0.6667, 0.3744], ["Ga", 0.8333, 0.1667, 0.3744], ["N", 0.1667, 0.6667, 0.3608], ["N", 0.3333, 1.0, 0.3608], ["N", 0.1667, 0.1667, 0.3608], ["N", 0.3333, 0.5, 0.3608], ["N", 0.5, 0.8333, 0.3608], ["N", 0.5, 0.3333, 0.3608], ["N", 0.6667, 0.6667, 0.3608], ["N", 0.8333, 1.0, 0.3608], ["N", 0.6667, 0.1667, 0.3608], ["N", 0.8333, 0.5, 0.3608], ["N", 0.0, 0.8333, 0.3608], ["N", 1.0, 0.3333, 0.3608], ["H", 0.3333, 1.0, 0.3392], ["H", 0.1667, 0.1667, 0.3392], ["H", 0.3333, 0.5, 0.3392], ["H", 0.5, 0.8333, 0.3392], ["H", 0.6667, 0.6667, 0.3392], ["H", 0.6667, 0.1667, 0.3392], ["H", 0.8333, 0.5, 0.3392], ["H", 0.0, 0.8333, 0.3392], ["H", 1.0, 0.3333, 0.3392], ["Ga", 0.9987, 0.4996, 0.001], ["Ga", 0.1726, 0.8426, 0.0005], ["Ga", 0.0037, 0.0011, 0.9971], ["Ga", 0.1706, 0.3365, 0.0004], ["Ga", 0.3361, 0.667, 0.0007], ["Ga", 0.3395, 0.1735, 0.9989], ["Ga", 0.5072, 0.5125, 0.9996], ["Ga", 0.6731, 0.8377, 0.0014], ["Ga", 0.5064, 0.0011, 0.9973], ["Ga", 0.6677, 0.3347, 0.0003], ["Ga", 0.8361, 0.6679, 0.0001], ["Ga", 0.8375, 0.169, 0.9998], ["N", 0.167, 0.6699, 0.0129], ["N", 0.343, 0.0073, 0.0126], ["N", 0.1679, 0.1667, 0.0125], ["N", 0.335, 0.5015, 0.0144], ["N", 0.5039, 0.836, 0.0133], ["N", 0.5039, 0.3407, 0.013], ["N", 0.6742, 0.6725, 0.0146], ["N", 0.8417, 0.0061, 0.0131], ["N", 0.6701, 0.1676, 0.0131], ["N", 0.8344, 0.5017, 0.0137], ["N", 0.0027, 0.8365, 0.0132], ["N", 0.0026, 0.3353, 0.0136], ["Ga", 0.1667, 0.6673, 0.0547], ["Ga", 0.3357, 0.0016, 0.0543], ["Ga", 0.1663, 0.1659, 0.0542], ["Ga", 0.3336, 0.5001, 0.0552], ["Ga", 0.5005, 0.8343, 0.0547], ["Ga", 0.5003, 0.3345, 0.0544], ["Ga", 0.6674, 0.667, 0.0553], ["Ga", 0.8354, 0.0012, 0.0546], ["Ga", 0.6667, 0.1661, 0.0545], ["Ga", 0.8332, 0.5004, 0.0551], ["Ga", 0.0, 0.8341, 0.0546], ["Ga", 0.0003, 0.3333, 0.055], ["N", 0.0, 0.5, 0.0686], ["N", 0.1667, 0.8333, 0.0686], ["N", 0.0, 0.0, 0.0686], ["N", 0.1667, 0.3333, 0.0686], ["N", 0.3333, 0.6667, 0.0686], ["N", 0.3333, 0.1667, 0.0686], ["N", 0.5, 0.5, 0.0686], ["N", 0.6667, 0.8333, 0.0686], ["N", 0.5, 0.0, 0.0686], ["N", 0.6667, 0.3333, 0.0686], ["N", 0.8333, 0.6667, 0.0686], ["N", 0.8333, 0.1667, 0.0686], ["Ga", 0.0, 0.5, 0.1101], ["Ga", 0.1667, 0.8333, 0.1101], ["Ga", 0.0, 0.0, 0.1101], ["Ga", 0.1667, 0.3333, 0.1101], ["Ga", 0.3333, 0.6667, 0.1101], ["Ga", 0.3333, 0.1667, 0.1101], ["Ga", 0.5, 0.5, 0.1101], ["Ga", 0.6667, 0.8333, 0.1101], ["Ga", 0.5, 0.0, 0.1101], ["Ga", 0.6667, 0.3333, 0.1101], ["Ga", 0.8333, 0.6667, 0.1101], ["Ga", 0.8333, 0.1667, 0.1101], ["N", 0.1667, 0.6667, 0.1236], ["N", 0.3333, 1.0, 0.1236], ["N", 0.1667, 0.1667, 0.1236], ["N", 0.3333, 0.5, 0.1236], ["N", 0.5, 0.8333, 0.1236], ["N", 0.5, 0.3333, 0.1236], ["N", 0.6667, 0.6667, 0.1236], ["N", 0.8333, 1.0, 0.1236], ["N", 0.6667, 0.1667, 0.1236], ["N", 0.8333, 0.5, 0.1236], ["N", 0.0, 0.8333, 0.1236], ["N", 1.0, 0.3333, 0.1236], ["Ga", 0.1667, 0.6667, 0.1651], ["Ga", 0.3333, 1.0, 0.1651], ["Ga", 0.1667, 0.1667, 0.1651], ["Ga", 0.3333, 0.5, 0.1651], ["Ga", 0.5, 0.8333, 0.1651], ["Ga", 0.5, 0.3333, 0.1651], ["Ga", 0.6667, 0.6667, 0.1651], ["Ga", 0.8333, 1.0, 0.1651], ["Ga", 0.6667, 0.1667, 0.1651], ["Ga", 0.8333, 0.5, 0.1651], ["Ga", 0.0, 0.8333, 0.1651], ["Ga", 1.0, 0.3333, 0.1651], ["N", 0.0, 0.5, 0.1786], ["N", 0.1667, 0.8333, 0.1786], ["N", 0.0, 0.0, 0.1786], ["N", 0.1667, 0.3333, 0.1786], ["N", 0.3333, 0.6667, 0.1786], ["N", 0.3333, 0.1667, 0.1786], ["N", 0.5, 0.5, 0.1786], ["N", 0.6667, 0.8333, 0.1786], ["N", 0.5, 0.0, 0.1786], ["N", 0.6667, 0.3333, 0.1786], ["N", 0.8333, 0.6667, 0.1786], ["N", 0.8333, 0.1667, 0.1786], ["Ga", 0.0, 0.5, 0.2201], ["Ga", 0.1667, 0.8333, 0.2201], ["Ga", 0.0, 0.0, 0.2201], ["Ga", 0.1667, 0.3333, 0.2201], ["Ga", 0.3333, 0.6667, 0.2201], ["Ga", 0.3333, 0.1667, 0.2201], ["Ga", 0.5, 0.5, 0.2201], ["Ga", 0.6667, 0.8333, 0.2201], ["Ga", 0.5, 0.0, 0.2201], ["Ga", 0.6667, 0.3333, 0.2201], ["Ga", 0.8333, 0.6667, 0.2201], ["Ga", 0.8333, 0.1667, 0.2201], ["N", 0.1667, 0.6667, 0.2337], ["N", 0.3333, 1.0, 0.2337], ["N", 0.1667, 0.1667, 0.2337], ["N", 0.3333, 0.5, 0.2337], ["N", 0.5, 0.8333, 0.2337], ["N", 0.5, 0.3333, 0.2337], ["N", 0.6667, 0.6667, 0.2337], ["N", 0.8333, 1.0, 0.2337], ["N", 0.6667, 0.1667, 0.2337], ["N", 0.8333, 0.5, 0.2337], ["N", 0.0, 0.8333, 0.2337], ["N", 1.0, 0.3333, 0.2337], ["H", 0.3333, 1.0, 0.2553], ["H", 0.1667, 0.1667, 0.2553], ["H", 0.3333, 0.5, 0.2553], ["H", 0.5, 0.8333, 0.2553], ["H", 0.6667, 0.6667, 0.2553], ["H", 0.6667, 0.1667, 0.2553], ["H", 0.8333, 0.5, 0.2553], ["H", 0.0, 0.8333, 0.2553], ["H", 1.0, 0.3333, 0.2553], ["Ga", 0.9088, 0.7633, 0.8089], ["O", 0.1463, 0.0827, 0.7465], ["O", 0.0694, 0.3258, 0.689], ["Dy", 0.7973, 0.4962, 0.9291], ["O", 0.8288, 0.3164, 0.6751], ["O", 0.675, 0.0114, 0.6745], ["O", 0.7864, 0.5604, 0.8731], ["O", 0.514, 0.0036, 0.6348], ["O", 0.9608, 0.1007, 0.7937], ["Ga", 0.3322, 0.4125, 0.6536], ["O", 0.8842, 0.8679, 0.8359], ["O", 0.6543, 0.5996, 0.7415], ["Ga", 0.3057, 0.756, 0.7375], ["Ga", 0.104, 0.199, 0.769], ["Ga", 0.5266, 0.6561, 0.7324], ["Ga", 0.1526, 0.9413, 0.7655], ["O", 0.6002, 0.6482, 0.8583], ["O", 0.0204, 0.6319, 0.6797], ["O", 0.5909, 0.7658, 0.7012], ["Dy", 0.3536, 0.2665, 0.8148], ["Dy", 0.8836, 0.2994, 0.7257], ["Ga", 0.8251, 0.7711, 0.7427], ["Ga", 0.8175, 0.9946, 0.6498], ["O", 0.1638, 0.1351, 0.8402], ["O", 0.7311, 0.7631, 0.9108], ["O", 0.6773, 0.3267, 0.9615], ["Ga", 0.9907, 0.3289, 0.6532], ["O", 0.8141, 0.2474, 0.7708], ["O", 0.1382, 0.8174, 0.6339], ["O", 0.901, 0.413, 0.8268], ["O", 0.5748, 0.4268, 0.9122], ["O", 0.7571, 0.5862, 0.8093], ["O", 0.3942, 0.8664, 0.7068], ["Dy", 0.203, 0.0222, 0.9313], ["O", 0.9977, 0.9747, 0.9569], ["O", 0.156, 0.3391, 0.6349], ["O", 0.9322, 0.0971, 0.868], ["Ga", 0.0119, 0.3402, 0.9452], ["O", 0.0473, 0.3906, 0.9077], ["Dy", 0.9893, 0.8323, 0.6644], ["O", 0.2891, 0.0567, 0.7928], ["O", 0.7362, 0.2718, 0.9096], ["O", 0.1803, 0.0105, 0.6827], ["O", 0.3905, 0.0505, 0.9013], ["O", 0.8481, 0.1892, 0.9591], ["O", 0.2382, 0.8353, 0.7621], ["O", 0.5148, 0.1615, 0.6819], ["Dy", 0.7381, 0.033, 0.7782], ["O", 0.2077, 0.5865, 0.7964], ["Ga", 0.5148, 0.0545, 0.7129], ["Dy", 0.5299, 0.3798, 0.7156], ["O", 0.8949, 0.9935, 0.6871], ["Dy", 0.0094, 0.7285, 0.8699], ["O", 0.9965, 0.4834, 0.6328], ["Ga", 0.6799, 0.1748, 0.9448], ["O", 0.7108, 0.9811, 0.8264], ["O", 0.8615, 0.4777, 0.7405], ["O", 0.4866, 0.519, 0.6336], ["Ga", 0.5952, 0.5869, 0.8958], ["O", 0.1836, 0.559, 0.7347], ["O", 0.6652, 0.8388, 0.6337], ["O", 0.2577, 0.3561, 0.7851], ["Ga", 0.8288, 0.8204, 0.9459], ["Ga", 0.8001, 0.4667, 0.6551], ["O", 0.3344, 0.2002, 0.6325], ["O", 0.0015, 0.6361, 0.9096], ["Dy", 0.2338, 0.538, 0.8836], ["O", 0.3343, 0.1911, 0.9602], ["O", 0.8333, 0.6652, 0.9602], ["Ga", 0.7284, 0.9501, 0.7085], ["Dy", 0.1073, 0.142, 0.7035], ["Ga", 0.9756, 0.0608, 0.8302], ["Dy", 0.5138, 0.7676, 0.9352], ["Ga", 0.3454, 0.137, 0.6664], ["O", 0.7191, 0.4835, 0.6897], ["O", 0.5071, 0.5518, 0.9623], ["O", 0.0498, 0.257, 0.7386], ["O", 0.5874, 0.9135, 0.8946], ["O", 0.4818, 0.1683, 0.7376], ["O", 0.5417, 0.0051, 0.9579], ["Ga", 0.1321, 0.6588, 0.6475], ["Ga", 0.0906, 0.497, 0.8268], ["O", 0.3005, 0.6884, 0.6332], ["O", 0.5256, 0.0127, 0.793], ["O", 0.6659, 0.1954, 0.8541], ["O", 0.1659, 0.3453, 0.9609], ["O", 0.697, 0.8516, 0.9628], ["Ga", 0.1114, 0.107, 0.8785], ["Ga", 0.8901, 0.5874, 0.7096], ["O", 0.3362, 0.558, 0.6767], ["O", 0.4139, 0.9205, 0.8479], ["O", 0.431, 0.7086, 0.7582], ["O", 0.8518, 0.1667, 0.633], ["Dy", 0.4856, 0.7918, 0.6619], ["O", 0.0662, 0.9298, 0.8908], ["Ga", 0.2754, 0.5201, 0.7677], ["O", 0.4215, 0.5664, 0.9066], ["Dy", 0.2686, 0.8069, 0.8125], ["O", 0.0707, 0.7798, 0.8215], ["O", 0.3438, 0.2995, 0.6852], ["O", 0.5052, 0.3598, 0.8482], ["Dy", 0.5477, 0.2505, 0.8843], ["O", 0.9897, 0.4874, 0.9608], ["O", 0.6762, 0.3154, 0.6329], ["Dy", 0.726, 0.8757, 0.8677], ["Ga", 0.6556, 0.1582, 0.655], ["Ga", 0.4685, 0.1267, 0.7759], ["O", 0.1719, 0.6537, 0.8517], ["O", 0.185, 0.8627, 0.9615], ["Dy", 0.1593, 0.6827, 0.9413], ["O", 0.3331, 0.679, 0.9623], ["O", 0.7738, 0.905, 0.7452], ["O", 0.3085, 0.7454, 0.9058], ["O", 0.1101, 0.3787, 0.8511], ["Dy", 0.7862, 0.4119, 0.7882], ["Ga", 0.6655, 0.5332, 0.8436], ["Dy", 0.363, 0.3782, 0.9376], ["O", 0.9579, 0.8177, 0.7717], ["Dy", 0.8882, 0.2832, 0.8701], ["O", 0.3717, 0.4677, 0.7311], ["Ga", 0.4222, 0.9128, 0.8877], ["Ga", 0.5854, 0.042, 0.8321], ["O", 0.8407, 0.6341, 0.6362], ["Ga", 0.2307, 0.4691, 0.7069], ["O", 0.9239, 0.7673, 0.7121], ["O", 0.5551, 0.3007, 0.7915], ["O", 0.2338, 0.217, 0.9048], ["O", 0.6842, 0.0773, 0.7278], ["O", 0.9612, 0.9702, 0.6336]]}, "definitions": "The barrier for holes is the channel's valence edge less the insulator's, and that for electrons is the insulator's conduction edge less the channel's. By our own rule, the glass's valence edge passes over one filled level for every 20 anions, which in oxides usually puts it 0.2 to 0.7 eV under the highest, and with nitrogen can put it further. Its conduction edge passes over up to as many empty levels that are spread over fewer than ten atoms.", "run_times": ["r²SCAN and HSE06 on the channel's crystal in our DFT code (4 atoms): 11 s on 16 vCPUs (Intel Xeon).", "melt, quench and vibrations of the glass with PET-MAD, 6 runs (110 atoms): 1,735 to 2,980 s each on 4 vCPUs (AMD EPYC).", "r²SCAN relaxation of the glass in our DFT code, 6 runs (110 atoms): 299 to 1,157 s each on 16 vCPUs (Intel Xeon).", "levels of the glass in our DFT code, once with HSE06 and twice with dielectric-dependent PBE0, 6 runs (110 atoms): 525 to 899 s each on 16 vCPUs (Intel Xeon).", "melt and quench of the insulator on the channel with PET-MAD, 10 runs (297 atoms): 724 to 2,977 s each on 16 vCPUs (AMD EPYC, Intel Xeon).", "r²SCAN relaxation of the stack in our DFT code, 10 runs (387 atoms): 393 to 1,155 s each on 16 vCPUs (Intel Xeon)."]}